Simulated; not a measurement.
{"formula": "I", "space_group": "Cmce", "property": "the gap and the moments in a hybrid functional", "method": {"name": "a hybrid functional, starting from the crystal as relaxed in r²SCAN+rVV10", "program": "dft", "settings": {"hybrid": "r2SCANh"}, "run_in": "r²SCANh", "as_run": ["The DFT code calculated the crystal as relaxed in r²SCAN+rVV10, with no atom moved, in r²SCANh, which has 10% exact exchange at every range, with the rest of exchange and correlation from r²SCAN."], "in_general": "Bands and any moments are made self-consistent in the hybrid from the ground state's magnetic order, with atoms held and without spin–orbit coupling. The less a crystal screens, the more exact exchange it needs. In our tests against 125 nonmagnetic solids' measured gaps, HSE06 was mostly nearer where PBE0 gave under 5 eV, which averaged 0.5 too wide. PBE0 was nearer above. Beyond 6.5 eV both fell short. The DFT code gives the levels and the moments, and our own scripts find the band edges among them.", "caveats": ["Spin–orbit coupling, which is left out, may narrow this gap. In our tests on 207 iodides, pooled over methods from PBE and r²SCAN to hybrids and G₀W₀, it took 0.2 eV off the gap in the median, and up to 0.5."]}, "notes": ["The DFT code calculated the crystal as relaxed in r²SCAN+rVV10, with no atom moved, in r²SCANh, which has 10% exact exchange at every range, with the rest of exchange and correlation from r²SCAN."], "values": {"band_gap_by_r²SCANh_in_eV": 1.63}, "structure": {"cell": {"a": 7.337, "b": 4.545, "c": 9.757}, "sites": [["I", "8f", 0, 0.1622, 0.1207]], "relaxed_in": "r²SCAN+rVV10", "starting_structure": "a measured one from the Crystallography Open Database"}, "notes_on_the_results": {"notes": ["Band gap (r²SCANh): 1.63 eV, indirect, from the zone-boundary point k = (0.5, 0.5, 0.5) to a point near k = (1, 0.11, 0). The least direct gap is 1.91 eV, at Γ. Spin–orbit coupling, which is left out, may narrow this gap. In our tests on 207 iodides, pooled over methods from PBE and r²SCAN to hybrids and G₀W₀, it took 0.2 eV off the gap in the median, and up to 0.5. r²SCAN+rVV10's own gap is 1.14 eV, from Γ to a point near k = (1, 0.11, 0), and its least direct gap is 1.33 eV. Here k is in the reciprocal axes of the conventional cell."]}, "run_times": {"this_calculation": ["r²SCANh single point with band energies (4 atoms, 147 k-points, bands at 8 k-points): 88 s on 16 vCPUs (AMD EPYC)."]}}